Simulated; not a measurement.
{"material": "amorphous SiO₂/largely crystalline HfO₂ with an oxide layer of 75% Ra and 25% Ta", "family": "dipole layers between amorphous silica and largely crystalline hafnia", "design": {"dopant": "Ra", "codopant": "Ta", "share": 25}, "added_cations_1e14_per_cm2": {"Ra": 5.44, "Ta": 1.81}, "method": "Learned potentials made this structure. NEP89 quenched the two films, and PET-MAD relaxed them, and then, with every mass set to 25 u, melted the middle of the stack at 5000 K, held it at 3200 K for 4.5 ps, cooled it to 1400 K in 9 ps and then to 100 K, and relaxed it. r²SCAN at 500 eV (PAW, Γ point, dipole correction) then relaxed it for up to 12 steps, towards 0.12 eV/Å. Atoms tagged 0 stayed where the potentials put them, and those tagged 2 moved as one body. The undoped stacks' and crystalline oxides' values were calculated beforehand in the DFT code, with the same PAW files. A threshold shift is the vacuum step of a blank, which is the same stack with a layer of HfO₂, less this stack's.", "check_against_measurements": "This method missed its check: for six elements, differences between mean shifts were 0.32 V off, where 0.25 was allowed and predicting no change gives 0.44. That supports a large change's direction, and not its size. The other quantities are unchecked. No measured shift was compared for Ra.", "limits": "There is no silicon channel, gate metal or fixed charge, and the layer was put at the interface by hand. The potentials have no explicit long-range electrostatics. PET-MAD's energies favour large dipoles more than r²SCAN's do, so it probably exaggerates differences between layers. The slab's free faces can set its gap. The melt's height is fixed by an assumed volume for each oxide, which the added thickness mostly repeats.", "note": "This is one small glass. Its step scatters from glass to glass by 0.6 to 1.2 V, depending on the layer, so only the mean of many is a prediction. A state's shares are as the DFT code divides it among the atoms, and another division would give other shares.", "zero_of_the_shifts": "The blank only adds HfO₂ to HfO₂, which should shift nothing, yet its vacuum step lies 0.26 ± 0.05 V from that of the stack with no layer, for an unknown cause. So the zero of these shifts is unsure by about that much, and those from the blank were mostly more negative than the measured ones.", "threshold_shift_of_all_cells_V": {"mean": -0.951, "standard_error": 0.089, "cells": 128, "mean_from_the_stack_with_no_layer": -0.686}, "r2SCAN": {"vacuum_step_hafnia_less_silica_eV": 0.354, "slab_gap_eV": 3.561, "highest_filled_state_shares": {"O": 0.95, "Si": 0.0, "Hf": 0.05, "Ra": 0.0, "Ta": 0.0}, "lowest_empty_state_shares": {"O": 0.56, "Si": 0.1, "Hf": 0.01, "Ra": 0.09, "Ta": 0.24}, "threshold_shift_V": -1.874, "largest_force_left_eV_per_angstrom": 0.513, "dopants": {"Ra": {"effective_coordination_number": 4.96, "oxygen_bond_angstrom": 2.709, "share_of_its_oxygens_on_Si": 0.17, "share_of_its_oxygens_on_Hf": 0.67}, "Ta": {"effective_coordination_number": 3.84, "oxygen_bond_angstrom": 1.848, "share_of_its_oxygens_on_Si": 0.25, "share_of_its_oxygens_on_Hf": 0.25}}, "Si_O_Si_bridges": 45, "oxygens_on_one_Si": 6, "O_O_bonds": 0}, "structure_from_the_learned_potentials": {"cell_angstrom": [10.5, 10.5, 30.0], "elements": "O Si O Si O O O Si O O Si Si O O Si Si O Si O Si O O O O O O Si O O Si Si O Si O O O O O O O O O Si O Si Si Si Si O O O O O O O O Si Si O O O O Si Si O O Si O O O O Si O O Hf O Hf O O O O O O O Hf Hf O Hf O O O O O O O O O O O Hf O Hf O O O Hf Hf O Hf O Hf O O O O Hf O O O O O Hf Hf Hf O Hf O Hf O O O O O Hf Hf O Hf Hf Hf O Hf O Hf O O Ra O Ra O Ra O O Ta O Ra Ra O O O Ra Ta O O", "tags": "1001101011100111000101100011100111001000000110010111100010001011001111101211211111111112221221112222222121112221222121212221111122212112222111221111111111111111111", "positions_angstrom": [[9.293, 1.678, 15.335], [8.084, 5.656, 6.568], [2.458, 1.23, 7.765], [1.013, 1.511, 11.625], [3.933, 6.08, 9.893], [4.621, 7.228, 5.473], [2.558, 3.195, 9.803], [8.967, 0.831, 7.153], [1.722, 7.157, 10.722], [6.054, 7.229, 9.589], [3.131, 3.51, 11.293], [7.81, 8.662, 6.77], [7.625, 8.585, 8.403], [8.36, 6.488, 10.61], [3.107, 6.485, 11.215], [6.281, 8.851, 9.392], [8.011, 5.58, 8.197], [2.859, 3.557, 5.735], [8.404, 7.239, 6.242], [6.749, 6.256, 10.635], [5.014, 1.647, 7.211], [7.262, 10.403, 15.546], [10.084, 2.226, 11.505], [6.356, 9.006, 6.138], [0.539, 3.223, 7.933], [4.599, 8.04, 7.937], [6.151, 3.258, 10.827], [9.379, 4.24, 10.097], [6.334, 6.694, 12.153], [5.016, 5.669, 5.888], [3.93, 6.607, 8.363], [9.731, 9.813, 10.85], [1.232, 7.385, 9.179], [3.931, 7.596, 12.075], [9.648, 1.973, 6.204], [4.716, 5.544, 7.465], [1.301, 0.771, 10.222], [10.43, 6.488, 8.921], [6.643, 5.344, 5.803], [5.637, 10.237, 8.727], [2.336, 6.854, 8.121], [2.965, 3.714, 7.347], [6.07, 1.26, 8.358], [7.526, 2.996, 11.659], [8.73, 0.249, 14.966], [10.417, 3.417, 6.414], [4.815, 8.59, 6.408], [5.486, 8.127, 12.315], [9.85, 0.458, 8.447], [0.037, 8.434, 13.011], [9.514, 4.354, 12.837], [2.204, 2.469, 12.191], [2.803, 5.012, 11.866], [3.967, 4.629, 5.14], [7.546, 1.38, 7.711], [0.984, 8.976, 9.012], [9.989, 9.866, 12.44], [3.644, 0.997, 6.622], [3.87, 9.921, 6.192], [9.304, 4.615, 6.184], [4.695, 3.19, 11.574], [1.226, 3.705, 5.432], [9.116, 5.679, 9.396], [9.095, 3.518, 11.544], [8.76, 9.914, 6.365], [3.258, 1.998, 5.376], [0.194, 10.243, 9.579], [8.744, 10.334, 13.349], [6.013, 2.21, 9.636], [6.319, 4.763, 10.291], [2.238, 8.941, 15.549], [2.073, 2.758, 8.299], [8.341, 7.806, 21.13], [3.165, 9.053, 23.038], [6.326, 8.623, 15.863], [9.596, 10.023, 19.662], [1.413, 7.938, 23.323], [1.529, 10.383, 20.798], [0.223, 1.824, 18.902], [1.351, 7.195, 21.04], [1.481, 3.728, 17.125], [4.929, 2.488, 21.186], [0.221, 4.742, 19.68], [5.054, 9.098, 17.171], [1.507, 3.393, 19.085], [3.248, 6.46, 20.726], [7.884, 8.197, 17.086], [10.164, 0.025, 24.426], [8.412, 4.123, 24.852], [4.911, 4.122, 24.859], [3.515, 10.364, 18.918], [8.415, 1.317, 24.801], [1.415, 9.377, 24.85], [4.894, 10.383, 21.012], [6.221, 6.422, 15.965], [8.326, 5.127, 21.081], [10.162, 9.053, 23.037], [8.412, 9.375, 24.852], [4.912, 6.566, 24.802], [3.164, 5.273, 24.428], [10.16, 1.276, 22.841], [3.165, 0.022, 24.429], [1.41, 6.567, 24.795], [8.415, 1.881, 21.0], [1.409, 1.318, 24.798], [10.363, 1.08, 20.744], [9.95, 6.183, 20.717], [4.634, 4.108, 17.355], [6.663, 0.023, 24.428], [3.166, 3.803, 23.037], [8.411, 2.687, 23.326], [6.131, 2.196, 18.946], [6.659, 3.804, 23.038], [3.165, 1.276, 22.846], [4.914, 9.374, 24.855], [7.708, 6.19, 17.665], [6.658, 6.527, 22.846], [3.327, 2.375, 19.142], [6.66, 9.054, 23.036], [1.47, 2.47, 21.156], [10.163, 6.525, 22.842], [8.412, 7.938, 23.326], [6.662, 5.272, 24.43], [3.194, 1.012, 20.707], [4.899, 7.718, 21.194], [8.226, 8.709, 19.279], [9.282, 6.923, 18.851], [4.929, 8.974, 19.461], [1.416, 4.125, 24.852], [3.164, 6.526, 22.844], [4.916, 1.317, 24.804], [3.405, 7.615, 19.089], [8.414, 6.564, 24.796], [4.878, 3.79, 19.464], [6.693, 6.183, 20.785], [10.164, 3.801, 23.037], [4.913, 7.936, 23.327], [1.415, 2.687, 23.325], [10.164, 5.273, 24.425], [9.855, 9.633, 15.583], [6.506, 1.184, 20.686], [6.498, 7.47, 19.168], [4.912, 2.686, 23.329], [6.662, 1.278, 22.844], [6.785, 10.11, 19.355], [1.311, 9.246, 18.486], [0.357, 6.788, 15.401], [4.527, 1.244, 16.865], [3.63, 4.985, 14.87], [8.471, 6.223, 14.029], [6.119, 3.321, 15.026], [8.614, 5.011, 16.454], [0.652, 8.48, 14.857], [6.689, 4.935, 18.906], [8.505, 2.731, 17.779], [2.455, 6.105, 17.001], [4.982, 5.156, 20.959], [0.768, 0.368, 12.771], [5.742, 8.584, 13.832], [0.76, 3.241, 14.715], [5.223, 4.712, 15.701], [2.988, 4.9, 19.456], [6.024, 9.128, 11.075]]}, "structure_after_r2SCAN": {"cell_angstrom": [10.5, 10.5, 30.0], "elements": "O Si O Si O O O Si O O Si Si O O Si Si O Si O Si O O O O O O Si O O Si Si O Si O O O O O O O O O Si O Si Si Si Si O O O O O O O O Si Si O O O O Si Si O O Si O O O O Si O O Hf O Hf O O O O O O O Hf Hf O Hf O O O O O O O O O O O Hf O Hf O O O Hf Hf O Hf O Hf O O O O Hf O O O O O Hf Hf Hf O Hf O Hf O O O O O Hf Hf O Hf Hf Hf O Hf O Hf O O Ra O Ra O Ra O O Ta O Ra Ra O O O Ra Ta O O", "tags": "1001101011100111000101100011100111001000000110010111100010001011001111101211211111111112221221112222222121112221222121212221111122212112222111221111111111111111111", "positions_angstrom": [[9.191, 1.718, 15.141], [8.084, 5.656, 6.568], [2.458, 1.23, 7.765], [0.971, 1.507, 11.655], [3.933, 6.084, 9.883], [4.621, 7.228, 5.473], [2.555, 3.177, 9.796], [8.967, 0.831, 7.153], [1.715, 7.142, 10.716], [6.056, 7.224, 9.562], [3.108, 3.476, 11.305], [7.81, 8.662, 6.77], [7.625, 8.585, 8.403], [8.344, 6.499, 10.592], [3.097, 6.466, 11.214], [6.283, 8.851, 9.405], [8.011, 5.58, 8.197], [2.859, 3.557, 5.735], [8.404, 7.239, 6.242], [6.738, 6.264, 10.635], [5.014, 1.647, 7.211], [7.089, 10.547, 15.463], [10.076, 2.264, 11.504], [6.356, 9.006, 6.138], [0.539, 3.223, 7.933], [4.599, 8.04, 7.937], [6.126, 3.246, 10.824], [9.344, 4.217, 10.034], [6.302, 6.728, 12.127], [5.016, 5.669, 5.888], [3.93, 6.607, 8.363], [9.692, 9.799, 10.818], [1.229, 7.386, 9.186], [3.898, 7.594, 12.059], [9.648, 1.973, 6.204], [4.716, 5.544, 7.465], [1.274, 0.776, 10.238], [10.43, 6.488, 8.921], [6.643, 5.344, 5.803], [5.637, 10.237, 8.727], [2.336, 6.854, 8.121], [2.965, 3.714, 7.347], [6.07, 1.26, 8.358], [7.514, 2.914, 11.583], [8.567, 0.297, 14.85], [10.417, 3.417, 6.414], [4.815, 8.59, 6.408], [5.443, 8.141, 12.307], [9.85, 0.458, 8.447], [-0.059, 8.429, 12.99], [9.388, 4.458, 12.726], [2.178, 2.452, 12.205], [2.79, 4.987, 11.831], [3.967, 4.629, 5.14], [7.546, 1.38, 7.711], [0.984, 8.976, 9.012], [9.909, 9.856, 12.424], [3.644, 0.997, 6.622], [3.87, 9.921, 6.192], [9.304, 4.615, 6.184], [4.671, 3.141, 11.564], [1.226, 3.705, 5.432], [9.11, 5.683, 9.406], [9.052, 3.524, 11.502], [8.76, 9.914, 6.365], [3.258, 1.998, 5.376], [0.184, 10.24, 9.594], [8.609, 10.34, 13.237], [5.961, 2.25, 9.585], [6.298, 4.766, 10.329], [1.968, 8.952, 15.603], [2.073, 2.758, 8.299], [7.918, 7.942, 21.129], [2.721, 9.159, 23.007], [6.089, 8.813, 15.899], [9.13, 10.218, 19.569], [0.969, 8.045, 23.292], [1.026, 10.547, 20.769], [-0.339, 2.123, 18.877], [0.955, 7.371, 21.02], [1.226, 3.795, 17.062], [4.491, 2.613, 21.149], [0.007, 5.01, 19.686], [4.811, 9.349, 17.172], [1.09, 3.535, 19.009], [2.841, 6.526, 20.677], [7.565, 8.319, 17.12], [9.72, 0.132, 24.395], [7.968, 4.23, 24.821], [4.467, 4.229, 24.829], [3.022, 10.399, 18.938], [7.971, 1.424, 24.77], [0.972, 9.484, 24.819], [4.427, 10.496, 21.009], [5.827, 6.609, 16.054], [7.923, 5.267, 21.064], [9.719, 9.16, 23.006], [7.968, 9.482, 24.821], [4.469, 6.672, 24.772], [2.721, 5.379, 24.397], [9.716, 1.382, 22.81], [2.721, 0.129, 24.398], [0.966, 6.673, 24.764], [7.944, 2.027, 21.014], [0.965, 1.425, 24.768], [9.883, 1.278, 20.666], [9.549, 6.305, 20.713], [4.473, 4.008, 17.144], [6.22, 0.13, 24.397], [2.722, 3.91, 23.006], [7.968, 2.794, 23.295], [5.668, 2.22, 18.911], [6.215, 3.91, 23.008], [2.721, 1.383, 22.815], [4.47, 9.48, 24.824], [7.329, 6.277, 17.722], [6.214, 6.633, 22.815], [2.876, 2.461, 19.1], [6.217, 9.161, 23.005], [1.034, 2.608, 21.113], [9.719, 6.632, 22.811], [7.968, 8.045, 23.295], [6.218, 5.378, 24.399], [2.714, 1.104, 20.673], [4.463, 7.809, 21.169], [7.804, 8.836, 19.3], [8.891, 7.058, 18.879], [4.508, 9.098, 19.451], [0.972, 4.231, 24.821], [2.721, 6.633, 22.814], [4.473, 1.423, 24.774], [3.051, 7.672, 19.054], [7.971, 6.671, 24.765], [4.498, 3.86, 19.394], [6.256, 6.276, 20.77], [9.72, 3.908, 23.006], [4.469, 8.042, 23.296], [0.971, 2.794, 23.294], [9.72, 5.379, 24.394], [9.577, 9.624, 15.54], [6.057, 1.295, 20.666], [6.086, 7.564, 19.148], [4.468, 2.792, 23.298], [6.218, 1.384, 22.814], [6.356, 10.181, 19.44], [0.821, 9.107, 18.649], [0.1, 6.771, 15.417], [3.726, 1.304, 16.901], [3.433, 5.103, 14.717], [8.143, 6.118, 14.138], [6.136, 3.907, 14.538], [8.205, 5.063, 16.547], [0.401, 8.469, 14.877], [6.275, 5.018, 18.912], [7.949, 2.594, 17.505], [2.335, 6.211, 16.947], [4.561, 5.239, 20.924], [0.689, 0.358, 12.769], [5.683, 8.619, 13.801], [0.562, 3.55, 14.647], [5.019, 4.868, 15.572], [2.68, 5.0, 19.322], [5.984, 9.129, 11.052]]}, "run_times": ["melt and quench of 2 cells with the learned potential PET-MAD, 64 runs (163 atoms): 2,093 to 5,482 s each on 4 vCPUs (AMD EPYC, Intel Xeon).", "r²SCAN relaxation, 128 runs (163 atoms): 359 to 2,235 s each on 16 vCPUs (AMD EPYC, Intel Xeon).", "HSE06 single point, 4 runs (163 atoms): 521 to 1,198 s each on 16 vCPUs (AMD EPYC, Intel Xeon)."]}